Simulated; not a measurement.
{"formula": "CuNbS3", "space_group": "Cmcm", "property": "plasma frequency and Fermi velocity", "method": {"name": "r²SCAN", "program": "The DFT code and BoltzTraP2 26.3.1", "known_error": "In our tests on 28 metals, its plasma frequencies missed the measured ones by 13% in the median and were mostly too high, most of all in the magnets Fe and FeSn, at 1.7 and 2.6 times the measured."}, "notes": ["BoltzTraP2 interpolated the bands from 560 irreducible k-points. The sums over the Fermi surface are at 300 K, without spin–orbit coupling. The plasma frequency is Drude's, unscreened. All electrons are taken to have one mean free path λ, which isn't calculated. Correlations that make electrons heavier are left out.", "The remaining notes are on the crystal's structure and ground state.", "r²SCAN puts Cu's and Ag's filled d levels too high, so such a compound's gap is typically 0.6 to 1.1 eV too narrow, and can close."], "caution": "Some of these results are doubtful; see the notes after them.", "structure": {"cell": {"a": 3.382, "b": 12.629, "c": 7.759}, "sites": [["Cu", "4a", 0, 0, 0], ["Nb", "4c", 0, 0.263, 0.25], ["S", "4c", 0, 0.914, 0.25], ["S", "8f", 0, 0.3389, 0.5674]], "relaxed_in": "r²SCAN", "starting_structure": "a calculated one from the Alexandria database"}, "values": {"plasma_frequency_eV": 1.05, "rms_fermi_velocity_1e5_m_per_s": 3.09, "resistivity_times_mean_free_path_1e-16_ohm_m2": 141, "lowest_plasma_frequency_eV": 0.88, "highest_plasma_frequency_eV": 1.28, "resistivity_times_mean_free_path_along_best_axis_1e-16_ohm_m2": 99.2, "resistivity_times_mean_free_path_along_worst_axis_1e-16_ohm_m2": 187}, "ground_state": {"method": "r²SCAN", "program": "dft", "energy_above_hull_meV_per_atom": 79, "magnetic_order": "none"}, "notes_on_the_results": {"notes": ["The plasma frequency is 1.28 eV along c, 0.93 along a and 0.88 along b, with a root mean square of 1.05. On their own k-mesh, these sums have 0.073 states per eV and atom at the Fermi level.", "The resistivity times λ is 99.2 × 10⁻¹⁶ Ω m² along c, 172 along a and 187 along b, with a harmonic mean of 141.", "In this method it has few carriers, whose number rests on a slight overlap of the bands, so these figures are only rough.", "The remaining notes are on the crystal's structure and ground state.", "The crystal lies 79 meV per atom above another structure of this formula, one built by analogy with a form of CuTaS₃, in space group Pnma."]}, "run_times": {"this_property": ["r²SCAN single point with band energies, 5 runs (10 atoms, 288 k-points): from 7 s (bands at 96 k-points) to 10 s (bands at 560 k-points) on 16 vCPUs, summing to 44 s.", "BoltzTraP2, band interpolation and Boltzmann transport, 3 runs (10 atoms, 5 bands): from 2 s (96 irreducible k-points) to 3 s (560 irreducible k-points) on 4 vCPUs (Intel Xeon), summing to 7 s.", "Together these used 12 vCPU-minutes."]}}